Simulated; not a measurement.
{"formula": "TaWO5", "space_group": "C2/c", "property": "surface energy and band edges", "of": {"face": "(1 1 -2)", "termination": "O, with O at 0.20 Å, O at 0.66 Å and Ta2W2O4 at 1.30 Å beneath it as cut"}, "method": {"name": "r²SCAN+U (U = 3 eV on W) on a slab", "program": "dft"}, "notes": ["Those differ slightly, which adds to the error of any difference between the runs, and can by itself fail a check.", "The cut breaks 7.3 Ta–O (1.94 to 2.37 Å) and 3.6 W–O (1.99 Å) bonds per nm², for the two new faces together.", "In the slab, the orbitals that have a U started from the crystal's own filling. The free atoms were slightly shaken. The outer ions' other fillings weren't searched, and one may lie lower.", "The slab is bare and stoichiometric. A learned potential (PET-OMat) chose its cut and starting positions, from which r²SCAN+U relaxed it, with its middle held.", "The values leave out spin–orbit coupling.", "The remaining notes are on the crystal's structure and ground state.", "The gap in r²SCAN+U may be too narrow, but a U on Mo or W can also open a gap in a crystal that is really a metal.", "The magnetic orders were compared without spin–orbit coupling, which is strong on W, and can change which is lowest.", "r²SCAN+U can choose the wrong magnetic order, or give one to a crystal that really has none.", "A U can give moments to a compound with one d electron that really has none, as it does the metal SrVO₃, and VO₂, whose ions really pair."], "caution": "Some of these results are doubtful; see the notes after them.", "values": {"surface_energy_J_per_m2": null, "ionisation_energy_eV": null, "electron_affinity_eV": null}, "structure": {"cell": {"a": 8.41, "b": 6.267, "c": 7.117, "beta": 114.77}, "sites": [["Ta", "4e", 0, 0.4714, 0.25], ["W", "4a", 0, 0, 0], ["O", "4e", 0, 0.1437, 0.25], ["O", "8f", 0.0148, 0.3159, 0.9545], ["O", "8f", 0.244, 0.0287, 0.6309]], "relaxed_in": "r²SCAN+U (U = 3 eV on W)", "starting_structure": "a calculated one from the Alexandria database", "slab": {"atoms": 112, "thickness_A": 12.4, "surface_cell": {"a": 10.49, "b": 10.51, "gamma": 86.7}}}, "ground_state": {"method": "r²SCAN+U", "program": "dft", "energy_above_hull_meV_per_atom": 29, "magnetic_order": "antiferromagnetic"}, "notes_on_the_results": {"notes": ["The slab, or the cell that it's set against, may not have kept the crystal's state of spins and orbitals, since the slab has under a quarter of that cell's gap. So its figures are unreliable, and none is given as a value."], "on_the_method": {"known_error": "None applies, since it gives no value."}}, "run_times": {"this_property": ["The learned potential PET-OMat, first guess at the structure, which DFT may not use (28 atoms): 13 s on 4 vCPUs (AMD EPYC).", "The learned potential PET-OMat, screening and relaxations of candidate slabs, 4 runs: from 2.3 min (at most 96 atoms, 1 face) to 16 min (at most 200 atoms, 6 faces) on 16 vCPUs, summing to 34 min.", "r²SCAN+U relaxation in a fixed cell, 10 runs (spin-polarised): from 48 s (28 atoms, 32 k-points, 7 steps) to 7.6 min (84 atoms, 12 k-points, cell with vacuum, 11 steps) on 16 vCPUs (AMD EPYC), summing to 34 min.", "r²SCAN+U relaxation in a fixed cell, 2 runs (spin-polarised, cell with vacuum): 9.0 min (112 atoms, 16 k-points, 8 steps) and 31 min (168 atoms, 9 k-points, 16 steps) on 32 vCPUs (AMD EPYC).", "r²SCAN+U single point, 17 runs (spin-polarised): from 16 s (28 atoms, 48 k-points) to 6.3 min (168 atoms, 9 k-points, cell with vacuum) on 16 vCPUs (AMD EPYC), summing to 35 min.", "r²SCAN+U single point, 3 runs (spin-polarised, cell with vacuum): from 10 min (112 atoms, 36 k-points) to 63 min (140 atoms, 42 k-points) on 32 vCPUs, summing to 88 min.", "r²SCAN+U single point with band energies, 3 runs (spin-polarised, cell with vacuum): from 4.8 min (84 atoms, 20 k-points, bands at 20 k-points) to 14 min (168 atoms, 9 k-points, bands at 14 k-points) on 16 vCPUs (AMD EPYC), summing to 29 min.", "r²SCAN+U single point with band energies (28 atoms, 24 k-points, bands at 1 k-point, spin-polarised): 28 s on 4 vCPUs (AMD EPYC).", "HSE06 single point with band energies (28 atoms, 24 k-points, bands at 5 k-points, spin-polarised): 1.8 min on 16 vCPUs (AMD EPYC).", "PBEsol+U single point, 2 runs (28 atoms, 8 k-points, spin-polarised): 14 s each on 4 vCPUs (AMD EPYC).", "PBEsol+U search for the lowest filling of the orbitals (28 atoms, 8 k-points, spin-polarised, light settings): 77 s on 4 vCPUs (AMD EPYC).", "HSE06 single point with band energies (28 atoms, 24 k-points, bands at 5 k-points, spin-polarised): 5.4 min on 16 vCPUs (AMD EPYC).", "HSE06 single point, 2 runs (4 k-points, spin-polarised, cell with vacuum): 88 min (84 atoms) and 2.7 h (112 atoms) on 32 vCPUs.", "HSE06 single point (56 atoms, 6 k-points, spin-polarised, cell with vacuum): 44 min on 16 vCPUs (AMD EPYC).", "r²SCAN+U relaxation in a fixed cell (112 atoms, 4 k-points, spin-polarised, cell with vacuum, 17 steps): 1.8 h on 16 vCPUs (AMD EPYC).", "r²SCAN+U single point, 2 runs (84 atoms, 12 k-points, spin-polarised, cell with vacuum): 16 to 21 min each on 16 vCPUs (AMD EPYC).", "r²SCAN+U single point (140 atoms, 9 k-points, spin-polarised, cell with vacuum): 30 min on 32 vCPUs (AMD EPYC).", "Together these used 304 vCPU-hours.", "These runs were for 6 cuts of its faces together."]}}